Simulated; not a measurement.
{"formula": "AgZnPS4", "space_group": "I-4", "property": "elastic stiffness", "method": {"name": "r²SCAN, from the stresses under strains of about 1% with the atoms relaxed, at 0 K", "program": "dft", "known_error": "In our tests of r²SCAN on semiconductors and insulators without moments, the bulk modulus was typically 6% from the measured one (167 crystals), and the shear modulus 4%, mostly too high (57)."}, "notes": ["The constants are the independent ones, in Voigt's notation, with x along a and y in the plane of a and b.", "The first three moduli are a polycrystal's, as Hill's means of Reuss's and Voigt's bounds, and they give the sound speeds and the Debye temperature. The hydrostatic bulk modulus is a single crystal's, in the limit of zero pressure. The minimum conductivity is Cahill's estimate of what vibrations alone would carry in the same solid fully disordered, at high temperature, and isn't the crystal's.", "An elastically stable crystal can still have unstable vibrations.", "The remaining notes are on the crystal's structure and ground state.", "r²SCAN puts Cu's and Ag's filled d levels too high, so such a compound's gap is typically 0.6 to 1.1 eV too narrow, and can close."], "values": {"bulk_modulus_GPa": 40.9, "shear_modulus_GPa": 16.4, "young_modulus_GPa": 43.5, "poisson_ratio": 0.32, "elastically_stable": true, "elastic_constants_GPa": {"C11": 58.0, "C12": 23.4, "C13": 37.6, "C33": 59.0, "C44": 21.8, "C66": 19.0, "C16": -1.2}, "density_g_per_cm3": 3.54, "hydrostatic_bulk_modulus_GPa": 40.4, "bulk_modulus_bounds_GPa": [40.4, 41.4], "shear_modulus_bounds_GPa": [15.2, 17.6], "universal_anisotropy_index": 0.8, "bulk_over_shear_modulus": 2.49, "young_moduli_along_x_y_z_GPa": [34.0, 34.0, 24.3], "linear_compressibilities_along_x_y_z_per_TPa": [10.8, 10.8, 3.14], "longitudinal_sound_speed_km_per_s": 4.21, "transverse_sound_speed_km_per_s": 2.15, "mean_sound_speed_km_per_s": 2.41, "debye_temperature_K": 255, "minimum_lattice_thermal_conductivity_W_per_m_K": 0.6}, "measured": ["Measured on ZnAgPS4 (orthorhombic, Pna21): density 3.829 g/cm³ (calculated from X-ray cell)."], "structure": {"cell": {"a": 5.797, "c": 9.269}, "sites": [["Ag", "2a", 0, 0, 0], ["Zn", "2b", 0, 0, 0.5], ["P", "2c", 0, 0.5, 0.25], ["S", "8g", 0.2026, 0.2693, 0.3611]], "relaxed_in": "r²SCAN", "starting_structure": "a calculated one from the Open Quantum Materials Database"}, "ground_state": {"method": "r²SCAN", "program": "dft", "energy_above_hull_meV_per_atom": 0, "magnetic_order": "none"}, "run_times": {"this_property": ["r²SCAN relaxation in a fixed cell for the elastic constants, 3 runs (7 atoms, 5×5×5 k-mesh): from 9 s (2 steps) to 26 s (4 steps) on 4 vCPUs (AMD EPYC), summing to 60 s.", "r²SCAN relaxation in a fixed cell for the elastic constants, 2 runs (7 atoms, 5×5×5 k-mesh, 5 steps): 13 to 14 s each on 16 vCPUs (AMD EPYC).", "Together these used 11 vCPU-minutes."]}}